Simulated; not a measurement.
{"formula": "Ta2Mo5", "space_group": "R-3m", "property": "relaxed structure and formation energy", "method": {"name": "r²SCAN", "program": "dft", "known_error": "On alloys and other crystals with few anions or none in our tests, it missed measured formation enthalpies by 0.05 eV per atom and volumes by 1.5% on average. Its competing phases and elements may have used any of our builds. Put on one zero, their energies agreed within 0.13 meV per atom in nine of ten, but about one magnetic run in fifty ended in another state."}, "notes": ["A learned potential took the relaxation's first steps, and DFT finished it. No distortion of lower symmetry was looked for, except any that an order of spins or orbitals brings, so the crystal may be unstable against one.", "The values with spin–orbit coupling rest on a further run, with no atom moved. All the others leave it out.", "The hull is built from a list of measured and predicted phases of these elements, in the same method. Most of those were relaxed by a learned potential and then loosely by DFT, which in a few left the potential's cell as it was.", "In our tests the cohesive energies of 22 transition metals missed by 0.4 eV per atom on average, and a compound carries its elements' errors in proportion.", "The states at the Fermi level are averaged over about 0.1 eV.", "A label such as Mo1 counts that element's sites, in the structure's order.", "The formation energy is relative to bcc Ta and bcc Mo."], "values": {"formation_energy_eV_per_atom": -0.153, "energy_above_hull_meV_per_atom": 6, "cohesive_energy_eV_per_atom": 6.45, "band_gap_eV": 0.0, "states_at_fermi_level_per_eV_per_atom": 0.44, "unenhanced_sommerfeld_coefficient_mJ_per_K2_per_mol_of_atoms": 1.05, "density_g_per_cm3": 12.32, "volume_Å3_per_atom": 16.21, "magnetic_order": "none", "formation_energy_with_spin_orbit_eV_per_atom": -0.157, "band_gap_with_spin_orbit_eV": 0.0, "states_at_fermi_level_with_spin_orbit_per_eV_per_atom": 0.44, "dimensions_of_bonding": 3, "is_polar": false, "nearest_neighbours_Å": {"Mo–Mo": 2.66, "Ta–Mo": 2.76}, "neighbours": {"Ta": "11 Mo (8 at 2.76 to 2.82 and 3 at 3.17 Å) and 3 Ta at 3.18 Å", "Mo1": "8 Mo (2 at 2.74 and 6 at 3.22 Å) and 6 Ta at 2.76 Å", "Mo2": "10 Mo (7 at 2.73 to 2.78 and 3 at 3.18 Å) and 4 Ta (1 at 2.82 and 3 at 3.17 Å)", "Mo3": "10 Mo (4 at 2.66 to 2.73 and 6 at 3.18 to 3.22 Å) and 4 Ta (3 at 2.78 and 1 at 2.82 Å)"}, "lowest_mixture_of_other_formulas": [{"formula": "TaMo2", "space_group": "I4/mmm", "share_of_atoms": 0.643, "formation_energy_eV_per_atom": -0.182, "structure_is_from": "OQMD"}, {"formula": "TaMo4", "space_group": "I4/mmm", "share_of_atoms": 0.357, "formation_energy_eV_per_atom": -0.115, "structure_is_from": "Alexandria"}], "energy_above_that_mixture_meV_per_atom": 6}, "structure": {"cell": {"a": 4.502, "c": 19.395}, "sites": [["Ta", "6c", 0, 0, 0.2862], ["Mo", "3a", 0, 0, 0], ["Mo", "6c", 0, 0, 0.1411], ["Mo", "6c", 0, 0, 0.4315]], "relaxed_in": "r²SCAN", "before_relaxation": {"source": "a guess, made by putting other elements into another crystal's structure, and relaxing or resizing it with learned potentials", "space_group": "R-3m", "cell": {"a": 4.513, "c": 19.396}, "sites": [["Ta", "6c", 0, 0, 0.2866], ["Mo", "3a", 0, 0, 0], ["Mo", "6c", 0, 0, 0.1399], ["Mo", "6c", 0, 0, 0.4319]]}}, "notes_on_the_results": {"notes": ["Another structure of this formula, one from Alexandria in space group I4/mmm, lies 3 meV per atom below the crystal, which counts as a tie, and has nearly the same volume.", "The relaxed crystal is itself among the listed phases, one built by analogy with a form of Ta₂W₅.", "No lower state came from starting with parallel spins."]}, "run_times": {"relaxation_and_ground_state": ["The learned potential PET-MAD, first guess at the structure, which DFT may not use (7 atoms): 13 s on 4 vCPUs (AMD EPYC).", "r²SCAN single point, 5 runs (7 atoms): from 10 s (108 k-points, spin-polarised) to 24 s (864 k-points) on 4 vCPUs (Intel Xeon), summing to 85 s.", "r²SCAN relaxation (7 atoms, 320 k-points, 6 steps): 21 s on 4 vCPUs (Intel Xeon).", "r²SCAN relaxation (7 atoms, 864 k-points, 5 steps): 22 s on 16 vCPUs (Intel Xeon).", "r²SCAN single point with band energies (7 atoms, 392 k-points, bands at 213 k-points): 11 s on 4 vCPUs (AMD EPYC).", "r²SCAN single point with density of states (7 atoms, 196 k-points, 1,568-point k-mesh for the density of states): 14 s on 4 vCPUs (Intel Xeon).", "r²SCAN+SOC single point with density of states (7 atoms, 196 k-points, 1,568-point k-mesh for the density of states): 20 s on 16 vCPUs (Intel Xeon).", "Together these used 21 vCPU-minutes."]}}